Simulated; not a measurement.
{"material": "amorphous Sc₀.₆Nb₀.₄O₁.₃₈N₀.₃₅ on GaN", "family": "amorphous insulators on GaN and silicon carbide", "design": {"channel": "GaN", "host": "Sc", "guest": "Nb", "share": 0.4, "nitrogen": 0.2}, "what": "one periodic stack of amorphous Sc₀.₆Nb₀.₄O₁.₃₈N₀.₃₅ and GaN(0001), with two interfaces", "formula": "Ga120Nb16Sc24H18N136O61", "method": "Quenched from the melt with the learned potential PET-MAD, and partly relaxed in r²SCAN with the channel's inner planes held. The barriers use this stack's line-up, HSE06 edges for the channel, and dielectric-dependent PBE0 edges for the vibrating glass. The channel is two mirrored halves, whose backs are capped with hydrogen and face each other across a gap.", "check_against_measurements": {"summary": "Barriers for holes were compared with 18 photoemission values from three groups, mostly of simple oxides on GaN. A change of insulator within one group's values was 0.63 eV off, against 1.03 eV for predicting no change, but among the metal oxides alone it was hardly better than predicting no change. Barriers for electrons failed the same check (1.6 eV off, no better than no change), and oxynitrides, the interface's own dipole and the other properties are unchecked.", "properties": {"barrier for holes": {"bar": "missed, with an error in a change of 0.63 eV, where 0.5 was allowed and predicting no change gives 1.03", "least_change_taken_as_resolved": "0.65 eV"}}, "failed": {"barrier for electrons": "an error in a change of 1.63 eV, against a bar of 0.50 and 1.60 for predicting no change"}}, "known_limit": "Against 12 measured cases on GaN and SiC, ten of this method's conduction edges were within about 0.8 eV, as often high as low. MgO's was about 3 eV too low, and that of an oxide of Al and Ti 1.5 eV too high. So a change in the barrier for electrons between insulators was no better than predicting none.", "caveats": ["By our own rule, a cell is partly crystallised if its cations' strongest Bragg peak is over half a perfect crystal's. Glassy ones have 0.15 to 0.4 of it, and some lie between.", "The hybrid's gaps of these glasses can miss those of real films by about 2 eV either way. Silica's is 9.9 eV against a measured 8.9 (Afanas'ev and Stesmans, 2000), and MgO's barriers on GaN are 2.3 eV for holes and 0.1 for electrons, against a measured 1.2 and 2.8 (Supardan and colleagues, 2019)."], "quench_ps": 13.8, "partly_crystallised": false, "strongest_bragg_peak_of_the_cations": 0.286, "barriers_ev": {"electrons": 0.876, "holes": 0.086}, "r2scan_gap_at_one_k_point_ev": 1.975, "largest_force_left_ev_angstrom": 0.109, "structure_from_learned_potential": {"lattice_angstrom": [[9.567, 5.524, 0.0], [-9.567, 5.524, 0.0], [0.0, 0.0, 46.894]], "sites_fractional": [["Ga", 0.9999, 0.4986, 0.5979], ["Ga", 0.1661, 0.8315, 0.5984], ["Ga", 0.0018, 0.9977, 0.5999], ["Ga", 0.1668, 0.3323, 0.5968], ["Ga", 0.3349, 0.6648, 0.5982], ["Ga", 0.3319, 0.16, 0.5997], ["Ga", 0.4996, 0.499, 0.5987], ["Ga", 0.6679, 0.8312, 0.5977], ["Ga", 0.5016, 0.9977, 0.5972], ["Ga", 0.665, 0.3307, 0.5975], ["Ga", 0.8342, 0.6651, 0.5988], ["Ga", 0.8337, 0.1673, 0.5969], ["N", 0.1672, 0.665, 0.5848], ["N", 0.3333, 0.9963, 0.5845], ["N", 0.1667, 0.1641, 0.5856], ["N", 0.3345, 0.4986, 0.5842], ["N", 0.5014, 0.8297, 0.584], ["N", 0.4959, 0.3294, 0.5855], ["N", 0.6682, 0.6649, 0.5847], ["N", 0.836, 0.9999, 0.5854], ["N", 0.6661, 0.1652, 0.5837], ["N", 0.8338, 0.4994, 0.5845], ["N", 0.0001, 0.8317, 0.5849], ["N", 0.9998, 0.3328, 0.584], ["Ga", 0.1668, 0.6666, 0.5431], ["Ga", 0.3332, 0.9995, 0.543], ["Ga", 0.1667, 0.1658, 0.5434], ["Ga", 0.334, 0.5003, 0.5428], ["Ga", 0.5001, 0.8326, 0.5427], ["Ga", 0.499, 0.3326, 0.5434], ["Ga", 0.667, 0.6663, 0.5431], ["Ga", 0.8341, 0.9999, 0.5432], ["Ga", 0.6665, 0.1665, 0.5425], ["Ga", 0.8337, 0.5003, 0.5429], ["Ga", 0.9999, 0.833, 0.5432], ["Ga", 0.9999, 0.3336, 0.5425], ["N", 0.0, 0.5, 0.5293], ["N", 0.1667, 0.8333, 0.5293], ["N", 0.0, 0.0, 0.5293], ["N", 0.1667, 0.3333, 0.5293], ["N", 0.3333, 0.6667, 0.5293], ["N", 0.3333, 0.1667, 0.5293], ["N", 0.5, 0.5, 0.5293], ["N", 0.6667, 0.8333, 0.5293], ["N", 0.5, 0.0, 0.5293], ["N", 0.6667, 0.3333, 0.5293], ["N", 0.8333, 0.6667, 0.5293], ["N", 0.8333, 0.1667, 0.5293], ["Ga", 0.0, 0.5, 0.4875], ["Ga", 0.1667, 0.8333, 0.4875], ["Ga", 0.0, 0.0, 0.4875], ["Ga", 0.1667, 0.3333, 0.4875], ["Ga", 0.3333, 0.6667, 0.4875], ["Ga", 0.3333, 0.1667, 0.4875], ["Ga", 0.5, 0.5, 0.4875], ["Ga", 0.6667, 0.8333, 0.4875], ["Ga", 0.5, 0.0, 0.4875], ["Ga", 0.6667, 0.3333, 0.4875], ["Ga", 0.8333, 0.6667, 0.4875], ["Ga", 0.8333, 0.1667, 0.4875], ["N", 0.1667, 0.6667, 0.4739], ["N", 0.3333, 1.0, 0.4739], ["N", 0.1667, 0.1667, 0.4739], ["N", 0.3333, 0.5, 0.4739], ["N", 0.5, 0.8333, 0.4739], ["N", 0.5, 0.3333, 0.4739], ["N", 0.6667, 0.6667, 0.4739], ["N", 0.8333, 1.0, 0.4739], ["N", 0.6667, 0.1667, 0.4739], ["N", 0.8333, 0.5, 0.4739], ["N", 0.0, 0.8333, 0.4739], ["N", 1.0, 0.3333, 0.4739], ["Ga", 0.1667, 0.6667, 0.4322], ["Ga", 0.3333, 1.0, 0.4322], ["Ga", 0.1667, 0.1667, 0.4322], ["Ga", 0.3333, 0.5, 0.4322], ["Ga", 0.5, 0.8333, 0.4322], ["Ga", 0.5, 0.3333, 0.4322], ["Ga", 0.6667, 0.6667, 0.4322], ["Ga", 0.8333, 1.0, 0.4322], ["Ga", 0.6667, 0.1667, 0.4322], ["Ga", 0.8333, 0.5, 0.4322], ["Ga", 0.0, 0.8333, 0.4322], ["Ga", 1.0, 0.3333, 0.4322], ["N", 0.0, 0.5, 0.4185], ["N", 0.1667, 0.8333, 0.4185], ["N", 0.0, 0.0, 0.4185], ["N", 0.1667, 0.3333, 0.4185], ["N", 0.3333, 0.6667, 0.4185], ["N", 0.3333, 0.1667, 0.4185], ["N", 0.5, 0.5, 0.4185], ["N", 0.6667, 0.8333, 0.4185], ["N", 0.5, 0.0, 0.4185], ["N", 0.6667, 0.3333, 0.4185], ["N", 0.8333, 0.6667, 0.4185], ["N", 0.8333, 0.1667, 0.4185], ["Ga", 0.0, 0.5, 0.3768], ["Ga", 0.1667, 0.8333, 0.3768], ["Ga", 0.0, 0.0, 0.3768], ["Ga", 0.1667, 0.3333, 0.3768], ["Ga", 0.3333, 0.6667, 0.3768], ["Ga", 0.3333, 0.1667, 0.3768], ["Ga", 0.5, 0.5, 0.3768], ["Ga", 0.6667, 0.8333, 0.3768], ["Ga", 0.5, 0.0, 0.3768], ["Ga", 0.6667, 0.3333, 0.3768], ["Ga", 0.8333, 0.6667, 0.3768], ["Ga", 0.8333, 0.1667, 0.3768], ["N", 0.1667, 0.6667, 0.3631], ["N", 0.3333, 1.0, 0.3631], ["N", 0.1667, 0.1667, 0.3631], ["N", 0.3333, 0.5, 0.3631], ["N", 0.5, 0.8333, 0.3631], ["N", 0.5, 0.3333, 0.3631], ["N", 0.6667, 0.6667, 0.3631], ["N", 0.8333, 1.0, 0.3631], ["N", 0.6667, 0.1667, 0.3631], ["N", 0.8333, 0.5, 0.3631], ["N", 0.0, 0.8333, 0.3631], ["N", 1.0, 0.3333, 0.3631], ["H", 0.3333, 1.0, 0.3414], ["H", 0.1667, 0.1667, 0.3414], ["H", 0.3333, 0.5, 0.3414], ["H", 0.5, 0.8333, 0.3414], ["H", 0.6667, 0.6667, 0.3414], ["H", 0.6667, 0.1667, 0.3414], ["H", 0.8333, 0.5, 0.3414], ["H", 0.0, 0.8333, 0.3414], ["H", 1.0, 0.3333, 0.3414], ["Ga", 0.0026, 0.502, 0.9996], ["Ga", 0.1654, 0.8329, 0.998], ["Ga", 0.0001, 0.0069, 0.9978], ["Ga", 0.1629, 0.3311, 0.0029], ["Ga", 0.334, 0.6711, 0.9988], ["Ga", 0.3283, 0.1681, 0.9998], ["Ga", 0.5046, 0.5, 0.0008], ["Ga", 0.6651, 0.8372, 0.0025], ["Ga", 0.4976, 0.0023, 0.0005], ["Ga", 0.6637, 0.3318, 0.9994], ["Ga", 0.834, 0.6684, 0.006], ["Ga", 0.8282, 0.1642, 0.0015], ["N", 0.1663, 0.6687, 0.0131], ["N", 0.3284, 0.9991, 0.0132], ["N", 0.1625, 0.1646, 0.0147], ["N", 0.3356, 0.5015, 0.0131], ["N", 0.4984, 0.8356, 0.014], ["N", 0.4988, 0.3318, 0.0136], ["N", 0.6675, 0.6693, 0.0142], ["N", 0.8343, 0.0012, 0.0145], ["N", 0.6629, 0.1681, 0.0145], ["N", 0.833, 0.5006, 0.0135], ["N", 0.0003, 0.8377, 0.0122], ["N", 0.9963, 0.334, 0.0139], ["Ga", 0.1671, 0.6673, 0.0549], ["Ga", 0.3328, 0.9999, 0.0549], ["Ga", 0.1663, 0.1659, 0.0558], ["Ga", 0.3339, 0.5008, 0.0552], ["Ga", 0.499, 0.8336, 0.0556], ["Ga", 0.4997, 0.3324, 0.0553], ["Ga", 0.6656, 0.6668, 0.0565], ["Ga", 0.8345, 0.0007, 0.0557], ["Ga", 0.6658, 0.1666, 0.0557], ["Ga", 0.8333, 0.4984, 0.0559], ["Ga", 0.0023, 0.8361, 0.0554], ["Ga", 0.9993, 0.3335, 0.0557], ["N", 0.0, 0.5, 0.069], ["N", 0.1667, 0.8333, 0.069], ["N", 0.0, 0.0, 0.069], ["N", 0.1667, 0.3333, 0.069], ["N", 0.3333, 0.6667, 0.069], ["N", 0.3333, 0.1667, 0.069], ["N", 0.5, 0.5, 0.069], ["N", 0.6667, 0.8333, 0.069], ["N", 0.5, 0.0, 0.069], ["N", 0.6667, 0.3333, 0.069], ["N", 0.8333, 0.6667, 0.069], ["N", 0.8333, 0.1667, 0.069], ["Ga", 0.0, 0.5, 0.1108], ["Ga", 0.1667, 0.8333, 0.1108], ["Ga", 0.0, 0.0, 0.1108], ["Ga", 0.1667, 0.3333, 0.1108], ["Ga", 0.3333, 0.6667, 0.1108], ["Ga", 0.3333, 0.1667, 0.1108], ["Ga", 0.5, 0.5, 0.1108], ["Ga", 0.6667, 0.8333, 0.1108], ["Ga", 0.5, 0.0, 0.1108], ["Ga", 0.6667, 0.3333, 0.1108], ["Ga", 0.8333, 0.6667, 0.1108], ["Ga", 0.8333, 0.1667, 0.1108], ["N", 0.1667, 0.6667, 0.1244], ["N", 0.3333, 1.0, 0.1244], ["N", 0.1667, 0.1667, 0.1244], ["N", 0.3333, 0.5, 0.1244], ["N", 0.5, 0.8333, 0.1244], ["N", 0.5, 0.3333, 0.1244], ["N", 0.6667, 0.6667, 0.1244], ["N", 0.8333, 1.0, 0.1244], ["N", 0.6667, 0.1667, 0.1244], ["N", 0.8333, 0.5, 0.1244], ["N", 0.0, 0.8333, 0.1244], ["N", 1.0, 0.3333, 0.1244], ["Ga", 0.1667, 0.6667, 0.1661], ["Ga", 0.3333, 1.0, 0.1661], ["Ga", 0.1667, 0.1667, 0.1661], ["Ga", 0.3333, 0.5, 0.1661], ["Ga", 0.5, 0.8333, 0.1661], ["Ga", 0.5, 0.3333, 0.1661], ["Ga", 0.6667, 0.6667, 0.1661], ["Ga", 0.8333, 1.0, 0.1661], ["Ga", 0.6667, 0.1667, 0.1661], ["Ga", 0.8333, 0.5, 0.1661], ["Ga", 0.0, 0.8333, 0.1661], ["Ga", 1.0, 0.3333, 0.1661], ["N", 0.0, 0.5, 0.1798], ["N", 0.1667, 0.8333, 0.1798], ["N", 0.0, 0.0, 0.1798], ["N", 0.1667, 0.3333, 0.1798], ["N", 0.3333, 0.6667, 0.1798], ["N", 0.3333, 0.1667, 0.1798], ["N", 0.5, 0.5, 0.1798], ["N", 0.6667, 0.8333, 0.1798], ["N", 0.5, 0.0, 0.1798], ["N", 0.6667, 0.3333, 0.1798], ["N", 0.8333, 0.6667, 0.1798], ["N", 0.8333, 0.1667, 0.1798], ["Ga", 0.0, 0.5, 0.2215], ["Ga", 0.1667, 0.8333, 0.2215], ["Ga", 0.0, 0.0, 0.2215], ["Ga", 0.1667, 0.3333, 0.2215], ["Ga", 0.3333, 0.6667, 0.2215], ["Ga", 0.3333, 0.1667, 0.2215], ["Ga", 0.5, 0.5, 0.2215], ["Ga", 0.6667, 0.8333, 0.2215], ["Ga", 0.5, 0.0, 0.2215], ["Ga", 0.6667, 0.3333, 0.2215], ["Ga", 0.8333, 0.6667, 0.2215], ["Ga", 0.8333, 0.1667, 0.2215], ["N", 0.1667, 0.6667, 0.2352], ["N", 0.3333, 1.0, 0.2352], ["N", 0.1667, 0.1667, 0.2352], ["N", 0.3333, 0.5, 0.2352], ["N", 0.5, 0.8333, 0.2352], ["N", 0.5, 0.3333, 0.2352], ["N", 0.6667, 0.6667, 0.2352], ["N", 0.8333, 1.0, 0.2352], ["N", 0.6667, 0.1667, 0.2352], ["N", 0.8333, 0.5, 0.2352], ["N", 0.0, 0.8333, 0.2352], ["N", 1.0, 0.3333, 0.2352], ["H", 0.3333, 1.0, 0.2569], ["H", 0.1667, 0.1667, 0.2569], ["H", 0.3333, 0.5, 0.2569], ["H", 0.5, 0.8333, 0.2569], ["H", 0.6667, 0.6667, 0.2569], ["H", 0.6667, 0.1667, 0.2569], ["H", 0.8333, 0.5, 0.2569], ["H", 0.0, 0.8333, 0.2569], ["H", 1.0, 0.3333, 0.2569], ["Sc", 0.6182, 0.1912, 0.8185], ["O", 0.3967, 0.6929, 0.7895], ["O", 0.9925, 0.2386, 0.9118], ["N", 0.6816, 0.3411, 0.6374], ["Nb", 0.05, 0.4229, 0.7249], ["Sc", 0.3412, 0.3376, 0.7108], ["O", 0.5203, 0.932, 0.9002], ["O", 0.3034, 0.1552, 0.9612], ["Sc", 0.0175, 0.3678, 0.8148], ["N", 0.957, 0.168, 0.8391], ["N", 0.5557, 0.456, 0.8943], ["O", 0.302, 0.2058, 0.7445], ["O", 0.5078, 0.9774, 0.6358], ["N", 0.8756, 0.2921, 0.7385], ["Nb", 0.826, 0.8639, 0.9403], ["O", 0.4709, 0.6737, 0.8791], ["O", 0.5071, 0.8635, 0.6856], ["O", 0.8226, 0.9757, 0.6836], ["N", 0.1823, 0.3584, 0.7385], ["Sc", 0.6383, 0.9997, 0.9366], ["O", 0.4592, 0.183, 0.8494], ["O", 0.8287, 0.4721, 0.9131], ["O", 0.161, 0.3521, 0.6359], ["O", 0.0159, 0.5135, 0.7911], ["O", 0.7511, 0.3111, 0.8626], ["O", 0.1731, 0.666, 0.6834], ["N", 0.2137, 0.378, 0.7948], ["Nb", 0.8471, 0.8453, 0.6662], ["N", 0.6772, 0.1717, 0.6872], ["Nb", 0.1671, 0.2184, 0.7698], ["Sc", 0.3438, 0.4962, 0.9489], ["O", 0.0641, 0.6581, 0.895], ["O", 0.2083, 0.1622, 0.6888], ["N", 0.2855, 0.3716, 0.9126], ["Sc", 0.012, 0.6586, 0.9349], ["O", 0.7484, 0.4792, 0.7503], ["O", 0.6794, 0.8362, 0.6381], ["Nb", 0.1171, 0.1992, 0.9293], ["O", 0.0186, 0.3764, 0.6857], ["N", 0.7606, 0.913, 0.9078], ["O", 0.1675, 0.3261, 0.9635], ["O", 0.6821, 0.3508, 0.9601], ["O", 0.4818, 0.0272, 0.796], ["Sc", 0.3389, 0.8375, 0.6592], ["Nb", 0.4117, 0.478, 0.8822], ["Nb", 0.1901, 0.4941, 0.66], ["O", 0.3383, 0.6582, 0.9604], ["N", 0.2895, 0.9417, 0.6929], ["Nb", 0.1982, 0.7715, 0.7242], ["O", 0.0005, 0.833, 0.6838], ["O", 0.8388, 0.6651, 0.6389], ["O", 0.1519, 0.0802, 0.9058], ["N", 0.9847, 0.0173, 0.9566], ["O", 0.1613, 0.821, 0.6384], ["O", 0.8578, 0.6141, 0.8522], ["Sc", 0.4022, 0.2994, 0.8215], ["O", 0.0138, 0.5799, 0.7284], ["Sc", 0.5094, 0.8864, 0.7754], ["Sc", 0.688, 0.354, 0.7178], ["Sc", 0.6526, 0.4915, 0.6625], ["N", 0.6453, 0.0051, 0.7399], ["Sc", 0.6582, 0.4833, 0.9333], ["O", 0.6845, 0.6815, 0.6812], ["O", 0.1001, 0.8094, 0.7504], ["O", 0.7062, 0.9354, 0.7881], ["O", 0.9731, 0.0991, 0.7673], ["O", 0.0029, 0.975, 0.6395], ["O", 0.5501, 0.506, 0.819], ["O", 0.516, 0.5202, 0.638], ["N", 0.3307, 0.6558, 0.639], ["Sc", 0.0002, 0.6588, 0.6627], ["Nb", 0.1916, 0.0141, 0.6688], ["O", 0.3722, 0.8979, 0.7443], ["Sc", 0.3935, 0.1113, 0.7688], ["Nb", 0.5331, 0.0269, 0.7132], ["Sc", 0.8857, 0.2255, 0.8738], ["O", 0.6744, 0.8483, 0.9627], ["O", 0.525, 0.5088, 0.9611], ["Nb", 0.3158, 0.5344, 0.767], ["O", 0.5405, 0.3892, 0.6979], ["N", 0.7368, 0.8413, 0.8464], ["Nb", 0.8137, 0.1289, 0.7626], ["O", 0.4677, 0.517, 0.7548], ["O", 0.3116, 0.3259, 0.856], ["Sc", 0.3296, 0.1866, 0.8833], ["O", 0.1556, 0.8284, 0.9578], ["O", 0.8334, 0.6891, 0.9426], ["N", 0.6642, 0.0383, 0.8523], ["O", 0.8225, 0.4807, 0.6833], ["Sc", 0.3264, 0.0141, 0.9422], ["O", 0.3085, 0.1151, 0.6384], ["O", 0.4277, 0.1234, 0.9078], ["Sc", 0.5069, 0.6658, 0.6631], ["Sc", 0.735, 0.6646, 0.8303], ["Sc", 0.8338, 0.3209, 0.941], ["Nb", 0.8064, 0.3199, 0.6595], ["Sc", 0.942, 0.6109, 0.7683], ["O", 0.4861, 0.0025, 0.961], ["Sc", 0.62, 0.4979, 0.7768], ["O", 0.8036, 0.6537, 0.7922], ["O", 0.5257, 0.1755, 0.7342], ["O", 0.7966, 0.1522, 0.9631], ["Sc", 0.5768, 0.1305, 0.8819], ["O", 0.9993, 0.4939, 0.6386], ["O", 0.0139, 0.4333, 0.8574], ["Nb", 0.7885, 0.0195, 0.8254], ["O", 0.9921, 0.502, 0.9601], ["O", 0.2463, 0.6211, 0.739], ["N", 0.8005, 0.2064, 0.7983], ["O", 0.73, 0.1777, 0.9106], ["Nb", 0.9111, 0.5147, 0.8741], ["O", 0.256, 0.1434, 0.796], ["O", 0.8236, 0.1774, 0.6367], ["Nb", 0.6248, 0.8614, 0.8767], ["O", 0.3309, 0.5009, 0.6847], ["O", 0.5412, 0.2896, 0.7918], ["Sc", 0.6765, 0.0048, 0.6598]]}, "structure_after_r2scan": {"lattice_angstrom": [[9.567, 5.524, 0.0], [-9.567, 5.524, 0.0], [0.0, 0.0, 46.894]], "sites_fractional": [["Ga", 0.9999, 0.499, 0.5979], ["Ga", 0.1659, 0.8313, 0.5984], ["Ga", 0.0016, 0.9975, 0.5998], ["Ga", 0.1667, 0.3325, 0.5968], ["Ga", 0.3349, 0.6646, 0.5983], ["Ga", 0.3317, 0.1599, 0.5994], ["Ga", 0.4996, 0.499, 0.5986], ["Ga", 0.6675, 0.8308, 0.5976], ["Ga", 0.5011, 0.9973, 0.5971], ["Ga", 0.6655, 0.3308, 0.5976], ["Ga", 0.8343, 0.665, 0.5988], ["Ga", 0.8334, 0.1674, 0.597], ["N", 0.1672, 0.6651, 0.5847], ["N", 0.3331, 0.9962, 0.5844], ["N", 0.1665, 0.1642, 0.5856], ["N", 0.3344, 0.4982, 0.5841], ["N", 0.5016, 0.8296, 0.5839], ["N", 0.4962, 0.3295, 0.5855], ["N", 0.6684, 0.6649, 0.5846], ["N", 0.8358, 0.9999, 0.5854], ["N", 0.6662, 0.165, 0.5837], ["N", 0.8341, 0.4997, 0.5843], ["N", 0.0001, 0.8319, 0.5848], ["N", 0.9996, 0.3329, 0.584], ["Ga", 0.1669, 0.6667, 0.5432], ["Ga", 0.3332, 0.9994, 0.543], ["Ga", 0.1666, 0.1659, 0.5435], ["Ga", 0.334, 0.5003, 0.5429], ["Ga", 0.5001, 0.8326, 0.5428], ["Ga", 0.499, 0.3327, 0.5435], ["Ga", 0.6672, 0.6664, 0.5431], ["Ga", 0.834, 0.9999, 0.5433], ["Ga", 0.6664, 0.1665, 0.5426], ["Ga", 0.8337, 0.5005, 0.543], ["Ga", 0.9999, 0.833, 0.5433], ["Ga", 0.9999, 0.3337, 0.5426], ["N", 0.0, 0.5, 0.5293], ["N", 0.1667, 0.8333, 0.5293], ["N", 0.0, 0.0, 0.5293], ["N", 0.1667, 0.3333, 0.5293], ["N", 0.3333, 0.6667, 0.5293], ["N", 0.3333, 0.1667, 0.5293], ["N", 0.5, 0.5, 0.5293], ["N", 0.6667, 0.8333, 0.5293], ["N", 0.5, 0.0, 0.5293], ["N", 0.6667, 0.3333, 0.5293], ["N", 0.8333, 0.6667, 0.5293], ["N", 0.8333, 0.1667, 0.5293], ["Ga", 0.0, 0.5, 0.4875], ["Ga", 0.1667, 0.8333, 0.4875], ["Ga", 0.0, 0.0, 0.4875], ["Ga", 0.1667, 0.3333, 0.4875], ["Ga", 0.3333, 0.6667, 0.4875], ["Ga", 0.3333, 0.1667, 0.4875], ["Ga", 0.5, 0.5, 0.4875], ["Ga", 0.6667, 0.8333, 0.4875], ["Ga", 0.5, 0.0, 0.4875], ["Ga", 0.6667, 0.3333, 0.4875], ["Ga", 0.8333, 0.6667, 0.4875], ["Ga", 0.8333, 0.1667, 0.4875], ["N", 0.1667, 0.6667, 0.4739], ["N", 0.3333, 1.0, 0.4739], ["N", 0.1667, 0.1667, 0.4739], ["N", 0.3333, 0.5, 0.4739], ["N", 0.5, 0.8333, 0.4739], ["N", 0.5, 0.3333, 0.4739], ["N", 0.6667, 0.6667, 0.4739], ["N", 0.8333, 1.0, 0.4739], ["N", 0.6667, 0.1667, 0.4739], ["N", 0.8333, 0.5, 0.4739], ["N", 0.0, 0.8333, 0.4739], ["N", 1.0, 0.3333, 0.4739], ["Ga", 0.1667, 0.6667, 0.4322], ["Ga", 0.3333, 1.0, 0.4322], ["Ga", 0.1667, 0.1667, 0.4322], ["Ga", 0.3333, 0.5, 0.4322], ["Ga", 0.5, 0.8333, 0.4322], ["Ga", 0.5, 0.3333, 0.4322], ["Ga", 0.6667, 0.6667, 0.4322], ["Ga", 0.8333, 1.0, 0.4322], ["Ga", 0.6667, 0.1667, 0.4322], ["Ga", 0.8333, 0.5, 0.4322], ["Ga", 0.0, 0.8333, 0.4322], ["Ga", 1.0, 0.3333, 0.4322], ["N", 0.0, 0.5, 0.4185], ["N", 0.1667, 0.8333, 0.4185], ["N", 0.0, 0.0, 0.4185], ["N", 0.1667, 0.3333, 0.4185], ["N", 0.3333, 0.6667, 0.4185], ["N", 0.3333, 0.1667, 0.4185], ["N", 0.5, 0.5, 0.4185], ["N", 0.6667, 0.8333, 0.4185], ["N", 0.5, 0.0, 0.4185], ["N", 0.6667, 0.3333, 0.4185], ["N", 0.8333, 0.6667, 0.4185], ["N", 0.8333, 0.1667, 0.4185], ["Ga", 0.0, 0.5, 0.3768], ["Ga", 0.1667, 0.8333, 0.3768], ["Ga", 0.0, 0.0, 0.3768], ["Ga", 0.1667, 0.3333, 0.3768], ["Ga", 0.3333, 0.6667, 0.3768], ["Ga", 0.3333, 0.1667, 0.3768], ["Ga", 0.5, 0.5, 0.3768], ["Ga", 0.6667, 0.8333, 0.3768], ["Ga", 0.5, 0.0, 0.3768], ["Ga", 0.6667, 0.3333, 0.3768], ["Ga", 0.8333, 0.6667, 0.3768], ["Ga", 0.8333, 0.1667, 0.3768], ["N", 0.1667, 0.6667, 0.3631], ["N", 0.3333, 1.0, 0.3631], ["N", 0.1667, 0.1667, 0.3631], ["N", 0.3333, 0.5, 0.3631], ["N", 0.5, 0.8333, 0.3631], ["N", 0.5, 0.3333, 0.3631], ["N", 0.6667, 0.6667, 0.3631], ["N", 0.8333, 1.0, 0.3631], ["N", 0.6667, 0.1667, 0.3631], ["N", 0.8333, 0.5, 0.3631], ["N", 0.0, 0.8333, 0.3631], ["N", 1.0, 0.3333, 0.3631], ["H", 0.3333, 1.0, 0.3414], ["H", 0.1667, 0.1667, 0.3414], ["H", 0.3333, 0.5, 0.3414], ["H", 0.5, 0.8333, 0.3414], ["H", 0.6667, 0.6667, 0.3414], ["H", 0.6667, 0.1667, 0.3414], ["H", 0.8333, 0.5, 0.3414], ["H", 0.0, 0.8333, 0.3414], ["H", 1.0, 0.3333, 0.3414], ["Ga", 0.0005, 0.5008, 0.9996], ["Ga", 0.1634, 0.8327, 0.9986], ["Ga", 0.0028, 0.0095, 0.9978], ["Ga", 0.165, 0.3321, 0.0027], ["Ga", 0.3337, 0.6741, 0.0003], ["Ga", 0.3325, 0.1683, 0.9992], ["Ga", 0.5045, 0.5015, 0.001], ["Ga", 0.6665, 0.837, 0.0027], ["Ga", 0.4989, 0.0019, 0.0005], ["Ga", 0.6645, 0.3322, 0.0005], ["Ga", 0.8338, 0.6702, 0.9988], ["Ga", 0.8286, 0.1641, 0.0012], ["N", 0.1641, 0.6681, 0.0136], ["N", 0.3297, 0.9984, 0.0133], ["N", 0.1668, 0.1668, 0.0143], ["N", 0.3355, 0.5031, 0.0134], ["N", 0.5008, 0.837, 0.0146], ["N", 0.4993, 0.3336, 0.0139], ["N", 0.6697, 0.6697, 0.0137], ["N", 0.8358, 0.0023, 0.0146], ["N", 0.6637, 0.1677, 0.0147], ["N", 0.8332, 0.5039, 0.0128], ["N", 0.9986, 0.8377, 0.012], ["N", 0.9976, 0.3336, 0.0138], ["Ga", 0.1662, 0.6672, 0.0551], ["Ga", 0.3326, 0.9996, 0.0549], ["Ga", 0.1665, 0.1656, 0.0555], ["Ga", 0.3341, 0.5009, 0.0552], ["Ga", 0.4999, 0.8341, 0.0558], ["Ga", 0.4996, 0.3327, 0.0553], ["Ga", 0.6677, 0.6669, 0.0555], ["Ga", 0.8348, 0.0008, 0.0557], ["Ga", 0.6659, 0.1666, 0.0557], ["Ga", 0.8334, 0.5009, 0.0549], ["Ga", 0.9999, 0.8343, 0.0544], ["Ga", 0.9993, 0.3336, 0.0555], ["N", 0.0, 0.5, 0.069], ["N", 0.1667, 0.8333, 0.069], ["N", 0.0, 0.0, 0.069], ["N", 0.1667, 0.3333, 0.069], ["N", 0.3333, 0.6667, 0.069], ["N", 0.3333, 0.1667, 0.069], ["N", 0.5, 0.5, 0.069], ["N", 0.6667, 0.8333, 0.069], ["N", 0.5, 0.0, 0.069], ["N", 0.6667, 0.3333, 0.069], ["N", 0.8333, 0.6667, 0.069], ["N", 0.8333, 0.1667, 0.069], ["Ga", 0.0, 0.5, 0.1108], ["Ga", 0.1667, 0.8333, 0.1108], ["Ga", 0.0, 0.0, 0.1108], ["Ga", 0.1667, 0.3333, 0.1108], ["Ga", 0.3333, 0.6667, 0.1108], ["Ga", 0.3333, 0.1667, 0.1108], ["Ga", 0.5, 0.5, 0.1108], ["Ga", 0.6667, 0.8333, 0.1108], ["Ga", 0.5, 0.0, 0.1108], ["Ga", 0.6667, 0.3333, 0.1108], ["Ga", 0.8333, 0.6667, 0.1108], ["Ga", 0.8333, 0.1667, 0.1108], ["N", 0.1667, 0.6667, 0.1244], ["N", 0.3333, 1.0, 0.1244], ["N", 0.1667, 0.1667, 0.1244], ["N", 0.3333, 0.5, 0.1244], ["N", 0.5, 0.8333, 0.1244], ["N", 0.5, 0.3333, 0.1244], ["N", 0.6667, 0.6667, 0.1244], ["N", 0.8333, 1.0, 0.1244], ["N", 0.6667, 0.1667, 0.1244], ["N", 0.8333, 0.5, 0.1244], ["N", 0.0, 0.8333, 0.1244], ["N", 1.0, 0.3333, 0.1244], ["Ga", 0.1667, 0.6667, 0.1661], ["Ga", 0.3333, 1.0, 0.1661], ["Ga", 0.1667, 0.1667, 0.1661], ["Ga", 0.3333, 0.5, 0.1661], ["Ga", 0.5, 0.8333, 0.1661], ["Ga", 0.5, 0.3333, 0.1661], ["Ga", 0.6667, 0.6667, 0.1661], ["Ga", 0.8333, 1.0, 0.1661], ["Ga", 0.6667, 0.1667, 0.1661], ["Ga", 0.8333, 0.5, 0.1661], ["Ga", 0.0, 0.8333, 0.1661], ["Ga", 1.0, 0.3333, 0.1661], ["N", 0.0, 0.5, 0.1798], ["N", 0.1667, 0.8333, 0.1798], ["N", 0.0, 0.0, 0.1798], ["N", 0.1667, 0.3333, 0.1798], ["N", 0.3333, 0.6667, 0.1798], ["N", 0.3333, 0.1667, 0.1798], ["N", 0.5, 0.5, 0.1798], ["N", 0.6667, 0.8333, 0.1798], ["N", 0.5, 0.0, 0.1798], ["N", 0.6667, 0.3333, 0.1798], ["N", 0.8333, 0.6667, 0.1798], ["N", 0.8333, 0.1667, 0.1798], ["Ga", 0.0, 0.5, 0.2215], ["Ga", 0.1667, 0.8333, 0.2215], ["Ga", 0.0, 0.0, 0.2215], ["Ga", 0.1667, 0.3333, 0.2215], ["Ga", 0.3333, 0.6667, 0.2215], ["Ga", 0.3333, 0.1667, 0.2215], ["Ga", 0.5, 0.5, 0.2215], ["Ga", 0.6667, 0.8333, 0.2215], ["Ga", 0.5, 0.0, 0.2215], ["Ga", 0.6667, 0.3333, 0.2215], ["Ga", 0.8333, 0.6667, 0.2215], ["Ga", 0.8333, 0.1667, 0.2215], ["N", 0.1667, 0.6667, 0.2352], ["N", 0.3333, 1.0, 0.2352], ["N", 0.1667, 0.1667, 0.2352], ["N", 0.3333, 0.5, 0.2352], ["N", 0.5, 0.8333, 0.2352], ["N", 0.5, 0.3333, 0.2352], ["N", 0.6667, 0.6667, 0.2352], ["N", 0.8333, 1.0, 0.2352], ["N", 0.6667, 0.1667, 0.2352], ["N", 0.8333, 0.5, 0.2352], ["N", 0.0, 0.8333, 0.2352], ["N", 1.0, 0.3333, 0.2352], ["H", 0.3333, 1.0, 0.2569], ["H", 0.1667, 0.1667, 0.2569], ["H", 0.3333, 0.5, 0.2569], ["H", 0.5, 0.8333, 0.2569], ["H", 0.6667, 0.6667, 0.2569], ["H", 0.6667, 0.1667, 0.2569], ["H", 0.8333, 0.5, 0.2569], ["H", 0.0, 0.8333, 0.2569], ["H", 1.0, 0.3333, 0.2569], ["Sc", 0.6119, 0.1979, 0.8172], ["O", 0.4065, 0.6956, 0.7875], ["O", 0.9697, 0.262, 0.913], ["N", 0.682, 0.3416, 0.6372], ["Nb", 0.0489, 0.4292, 0.7245], ["Sc", 0.3419, 0.3403, 0.7104], ["O", 0.5325, 0.911, 0.9], ["O", 0.3271, 0.1558, 0.9608], ["Sc", 0.0144, 0.3826, 0.8137], ["N", 0.9631, 0.1905, 0.8393], ["N", 0.4949, 0.3883, 0.8999], ["O", 0.2965, 0.2057, 0.7435], ["O", 0.5056, 0.9766, 0.6355], ["N", 0.874, 0.3029, 0.739], ["Nb", 0.8384, 0.8685, 0.9424], ["O", 0.5237, 0.6647, 0.8762], ["O", 0.5079, 0.8677, 0.6856], ["O", 0.8215, 0.9763, 0.6831], ["N", 0.1771, 0.3581, 0.737], ["Sc", 0.6379, 0.9918, 0.9371], ["O", 0.4583, 0.1849, 0.8476], ["O", 0.81, 0.4738, 0.915], ["O", 0.1599, 0.3538, 0.6356], ["O", 0.016, 0.5273, 0.7895], ["O", 0.7371, 0.3103, 0.8655], ["O", 0.1741, 0.6656, 0.6828], ["N", 0.2118, 0.3837, 0.7936], ["Nb", 0.8452, 0.8448, 0.6661], ["N", 0.6753, 0.1713, 0.6868], ["Nb", 0.1626, 0.224, 0.7686], ["Sc", 0.3434, 0.5144, 0.9492], ["O", 0.0386, 0.6627, 0.8958], ["O", 0.2072, 0.1646, 0.6878], ["N", 0.257, 0.4198, 0.9111], ["Sc", 0.0006, 0.6519, 0.9368], ["O", 0.7467, 0.4844, 0.7489], ["O", 0.6776, 0.835, 0.6378], ["Nb", 0.1088, 0.2306, 0.9268], ["O", 0.0164, 0.378, 0.6855], ["N", 0.7852, 0.9143, 0.9082], ["O", 0.1783, 0.3337, 0.9634], ["O", 0.671, 0.3368, 0.9612], ["O", 0.4781, 0.0326, 0.7954], ["Sc", 0.3372, 0.8377, 0.659], ["Nb", 0.3994, 0.4678, 0.8831], ["Nb", 0.1893, 0.4954, 0.6599], ["O", 0.3382, 0.6731, 0.9619], ["N", 0.2851, 0.9413, 0.6927], ["Nb", 0.1986, 0.7784, 0.7238], ["O", 0.9986, 0.8328, 0.6833], ["O", 0.8388, 0.6656, 0.6388], ["O", 0.1554, 0.1272, 0.9038], ["N", 0.9912, 0.0304, 0.9565], ["O", 0.1601, 0.8201, 0.6382], ["O", 0.8206, 0.6059, 0.8539], ["Sc", 0.3947, 0.3041, 0.8201], ["O", 0.0149, 0.5909, 0.7269], ["Sc", 0.5122, 0.8937, 0.7755], ["Sc", 0.6848, 0.354, 0.7173], ["Sc", 0.6518, 0.4907, 0.6621], ["N", 0.6499, 0.0107, 0.74], ["Sc", 0.6291, 0.4509, 0.9353], ["O", 0.6835, 0.6811, 0.681], ["O", 0.1055, 0.8215, 0.7501], ["O", 0.7047, 0.9464, 0.7892], ["O", 0.9675, 0.1029, 0.7689], ["O", 0.0007, 0.9745, 0.6391], ["O", 0.5414, 0.5098, 0.8163], ["O", 0.5157, 0.5202, 0.6377], ["N", 0.3315, 0.6568, 0.6388], ["Sc", 0.9989, 0.6582, 0.663], ["Nb", 0.1882, 0.0158, 0.6681], ["O", 0.3754, 0.8956, 0.7437], ["Sc", 0.3873, 0.1139, 0.7678], ["Nb", 0.534, 0.0265, 0.7133], ["Sc", 0.8778, 0.2385, 0.8726], ["O", 0.6805, 0.852, 0.9629], ["O", 0.5181, 0.5097, 0.9612], ["Nb", 0.3164, 0.537, 0.7655], ["O", 0.5387, 0.3883, 0.697], ["N", 0.7683, 0.8626, 0.845], ["Nb", 0.8136, 0.1391, 0.7628], ["O", 0.4613, 0.5106, 0.7516], ["O", 0.3051, 0.3231, 0.8564], ["Sc", 0.338, 0.182, 0.8819], ["O", 0.1509, 0.8242, 0.9585], ["O", 0.8358, 0.687, 0.9552], ["N", 0.6769, 0.0418, 0.8538], ["O", 0.821, 0.4794, 0.6833], ["Sc", 0.326, 0.0003, 0.9427], ["O", 0.3057, 0.1145, 0.6378], ["O", 0.3873, 0.0611, 0.9031], ["Sc", 0.5058, 0.6643, 0.6631], ["Sc", 0.7247, 0.671, 0.8276], ["Sc", 0.8275, 0.3148, 0.9401], ["Nb", 0.8052, 0.319, 0.6597], ["Sc", 0.9395, 0.6205, 0.7665], ["O", 0.4873, 0.9931, 0.9612], ["Sc", 0.6156, 0.4993, 0.7749], ["O", 0.7991, 0.6567, 0.7909], ["O", 0.5231, 0.1747, 0.7336], ["O", 0.7973, 0.1519, 0.963], ["Sc", 0.5643, 0.1043, 0.8816], ["O", 0.0003, 0.4965, 0.6383], ["O", 0.997, 0.4485, 0.8559], ["Nb", 0.8008, 0.0355, 0.8253], ["O", 0.9869, 0.4948, 0.9602], ["O", 0.2406, 0.6202, 0.7387], ["N", 0.8002, 0.2175, 0.7987], ["O", 0.704, 0.1681, 0.9123], ["Nb", 0.8882, 0.5161, 0.8748], ["O", 0.2522, 0.1485, 0.7949], ["O", 0.823, 0.1777, 0.6367], ["Nb", 0.6539, 0.8633, 0.8763], ["O", 0.3307, 0.5033, 0.6845], ["O", 0.5352, 0.2933, 0.7906], ["Sc", 0.6751, 0.004, 0.6593]]}, "definitions": "The barrier for holes is the channel's valence edge less the insulator's, and that for electrons is the insulator's conduction edge less the channel's. By our own rule, the glass's valence edge passes over one filled level for every 20 anions, which in oxides usually puts it 0.2 to 0.7 eV under the highest, and with nitrogen can put it further. Its conduction edge passes over up to as many empty levels that are spread over fewer than ten atoms.", "run_times": ["r²SCAN and HSE06 on the channel's crystal (4 atoms): 11 s on 16 vCPUs (Intel Xeon).", "melt, quench and vibrations of the glass with PET-MAD, 6 runs (109 atoms): 1,746 to 2,359 s each on 4 vCPUs (AMD EPYC).", "r²SCAN relaxation of the glass in the DFT code, 6 runs (109 atoms): 210 to 830 s each on 16 vCPUs (Intel Xeon).", "levels of the glass in the DFT code, once with HSE06 and twice with dielectric-dependent PBE0, 6 runs (109 atoms): 312 to 743 s each on 16 vCPUs (Intel Xeon).", "melt and quench of the insulator on the channel with PET-MAD, 10 runs (285 atoms): 1,357 to 1,945 s each on 16 vCPUs (AMD EPYC).", "r²SCAN relaxation of the stack in the DFT code, 10 runs (375 atoms): 608 to 1,075 s each on 16 vCPUs (Intel Xeon)."]}